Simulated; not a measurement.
{"formula": "VF4", "space_group": "P2_1/c", "property": "electric field gradients and quadrupole couplings", "method": {"name": "r²SCAN+U+rVV10 (U = 1 eV on V)", "program": "dft", "known_error": "In our tests on 74 crystals, none a known magnet or with a U, 83 quadrupole couplings lay typically 10% from the measured ones, but small ones can be far off, and in four salts with nearly degenerate d orbitals Fe's Mössbauer splittings were mostly 1.6 to 3 times too large."}, "notes": ["The gradients are for atoms at rest. Vzz is the tensor's principal value of largest size. A coupling is the size of eQVzz/h, for the isotope's tabulated quadrupole moment Q (Stone, IAEA, INDC(NDS)-0833, 2021). A site's number counts its element's sites in the structure's order.", "The gradients are those of the magnetic state, whose order, uneven filling of the orbitals or slight distortion can give a site a gradient or an asymmetry that the structure's symmetry forbids. Where it makes a site's atoms differ, the largest is given. An NQR line leaves out the hyperfine field of that order, which would split it.", "The remaining notes are on the crystal's structure and ground state.", "In our tests on five chlorides and bromides, the gap in r²SCAN with a U was up to 1.5 eV too narrow. We have tested no fluoride, whose gap may be several eV too narrow.", "r²SCAN+U+rVV10 can choose the wrong magnetic order, or give one to a crystal that really has none.", "A U can give moments to a compound with one d electron that really has none, as it does the metal SrVO₃, and VO₂, whose ions really pair."], "caution": "The crystal's structure or ground state is in some doubt; see the notes after the results.", "structure": {"cell": {"a": 5.205, "b": 4.931, "c": 5.333, "beta": 118.09}, "sites": [["V", "2a", 0, 0, 0], ["F", "4e", 0.1056, 0.1878, 0.3516], ["F", "4e", 0.3503, 0.6253, 0.6355]], "relaxed_in": "r²SCAN+U+rVV10 (U = 1 eV on V)", "starting_structure": "a measured one from the Crystallography Open Database"}, "values": {"sites": {"V": {"Vzz_1e21_V_per_m2": -3.92, "asymmetry": 0.05, "Vzz_axis": "towards a neighbouring F", "isotope": "51V", "quadrupole_coupling_size_MHz": 4.93, "highest_NQR_line_MHz": 1.06}, "F1": {"Vzz_1e21_V_per_m2": 12.3, "asymmetry": 0.25}, "F2": {"Vzz_1e21_V_per_m2": 2.58, "asymmetry": 0.13}}}, "ground_state": {"method": "r²SCAN+U+rVV10", "program": "dft", "energy_above_hull_meV_per_atom": 0, "magnetic_order": "antiferromagnetic"}, "notes_on_the_results": {"notes": ["By Löwdin's projections, V's d orbitals hold 2.93 electrons, and dxy + dx²−y² − (dxz + dyz)/2 − dz² is +0.47, with z along the axis of Vzz. These counts move charge from anions to cations, so they compare only between sites with like neighbours, and to about 0.03 electron. A positive imbalance makes Vzz more positive, but uneven p orbitals, which aren't counted, often outweigh it.", "The remaining notes are on the crystal's structure and ground state.", "Its volume ends 6% smaller than in the measured structure from which it began. The calculation leaves out thermal and zero-point expansion.", "The electrons with a U may settle in several states, and this is the lowest that a search found in this cell."]}, "run_times": {"this_property": ["r²SCAN+U+rVV10 single point with electric field gradients (10 atoms, 300 k-points, spin-polarised): 12 s on 16 vCPUs (AMD EPYC).", "r²SCAN+U+rVV10 single point (10 atoms, 300 k-points, spin-polarised): 24 s on 16 vCPUs (AMD EPYC).", "Together these used 9.6 vCPU-minutes."]}}